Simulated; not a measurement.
{"material": "amorphous Be₀.₉Mg₀.₁O₁ on GaN", "family": "amorphous insulators on GaN and silicon carbide", "design": {"channel": "GaN", "host": "Be", "guest": "Mg", "share": 0.1, "nitrogen": 0}, "what": "one periodic stack of amorphous Be₀.₉Mg₀.₁O₁ and GaN(0001), with two interfaces", "formula": "Be71Ga120Mg8H18N120O88", "method": "Quenched from the melt with the learned potential PET-MAD, and partly relaxed in r²SCAN with the channel's inner planes held. The barriers use this stack's line-up, HSE06 edges for the channel, and dielectric-dependent PBE0 edges for the vibrating glass. The channel is two mirrored halves, whose backs are capped with hydrogen and face each other across a gap.", "check_against_measurements": {"summary": "Barriers for holes were compared with 18 photoemission values from three groups, mostly of simple oxides on GaN. A change of insulator within one group's values was 0.63 eV off, against 1.03 eV for predicting no change, but among the metal oxides alone it was hardly better than predicting no change. Barriers for electrons failed the same check (1.6 eV off, no better than no change), and oxynitrides, the interface's own dipole and the other properties are unchecked.", "properties": {"barrier for holes": {"bar": "missed, with an error in a change of 0.63 eV, where 0.5 was allowed and predicting no change gives 1.03", "least_change_taken_as_resolved": "0.65 eV"}}, "failed": {"barrier for electrons": "an error in a change of 1.63 eV, against a bar of 0.50 and 1.60 for predicting no change"}}, "known_limit": "Against 12 measured cases on GaN and SiC, ten of this method's conduction edges were within about 0.8 eV, as often high as low. MgO's was about 3 eV too low, and that of an oxide of Al and Ti 1.5 eV too high. So a change in the barrier for electrons between insulators was no better than predicting none.", "caveats": ["By our own rule, a cell is partly crystallised if its cations' strongest Bragg peak is over half a perfect crystal's. Glassy ones have 0.15 to 0.4 of it, and some lie between.", "The hybrid's gaps of these glasses can miss those of real films by about 2 eV either way. Silica's is 9.9 eV against a measured 8.9 (Afanas'ev and Stesmans, 2000), and MgO's barriers on GaN are 2.3 eV for holes and 0.1 for electrons, against a measured 1.2 and 2.8 (Supardan and colleagues, 2019)."], "quench_ps": 14.4, "partly_crystallised": false, "strongest_bragg_peak_of_the_cations": 0.165, "barriers_ev": {"electrons": 3.252, "holes": 1.515}, "r2scan_gap_at_one_k_point_ev": 2.233, "largest_force_left_ev_angstrom": 0.088, "structure_from_learned_potential": {"lattice_angstrom": [[9.567, 5.524, 0.0], [-9.567, 5.524, 0.0], [0.0, 0.0, 45.017]], "sites_fractional": [["Ga", 0.9936, 0.5007, 0.623], ["Ga", 0.163, 0.8338, 0.6262], ["Ga", 0.9762, 0.9941, 0.6268], ["Ga", 0.166, 0.3414, 0.6236], ["Ga", 0.3258, 0.6683, 0.6216], ["Ga", 0.3306, 0.1678, 0.6238], ["Ga", 0.4966, 0.4966, 0.6233], ["Ga", 0.6549, 0.823, 0.6228], ["Ga", 0.4964, 0.0019, 0.6211], ["Ga", 0.6612, 0.3348, 0.6184], ["Ga", 0.8265, 0.6633, 0.6233], ["Ga", 0.8268, 0.168, 0.6212], ["N", 0.1584, 0.6681, 0.6088], ["N", 0.3259, 0.9988, 0.6095], ["N", 0.1537, 0.163, 0.6127], ["N", 0.3335, 0.5035, 0.6089], ["N", 0.4941, 0.8328, 0.6087], ["N", 0.4929, 0.3324, 0.6069], ["N", 0.6622, 0.6624, 0.608], ["N", 0.8191, 0.9963, 0.6082], ["N", 0.6628, 0.1679, 0.6067], ["N", 0.8301, 0.5023, 0.6073], ["N", 0.9949, 0.8362, 0.6125], ["N", 0.9975, 0.3344, 0.6089], ["Ga", 0.1653, 0.6672, 0.5657], ["Ga", 0.3318, 0.9998, 0.5659], ["Ga", 0.1641, 0.1655, 0.5671], ["Ga", 0.3341, 0.5005, 0.5655], ["Ga", 0.4999, 0.8333, 0.5653], ["Ga", 0.4987, 0.3335, 0.5646], ["Ga", 0.6662, 0.6656, 0.5653], ["Ga", 0.832, 0.9994, 0.5654], ["Ga", 0.6666, 0.1665, 0.5643], ["Ga", 0.8337, 0.501, 0.5648], ["Ga", 0.9997, 0.8341, 0.567], ["Ga", 0.0, 0.3339, 0.5655], ["N", 0.0, 0.5, 0.5514], ["N", 0.1667, 0.8333, 0.5514], ["N", 0.0, 0.0, 0.5514], ["N", 0.1667, 0.3333, 0.5514], ["N", 0.3333, 0.6667, 0.5514], ["N", 0.3333, 0.1667, 0.5514], ["N", 0.5, 0.5, 0.5514], ["N", 0.6667, 0.8333, 0.5514], ["N", 0.5, 0.0, 0.5514], ["N", 0.6667, 0.3333, 0.5514], ["N", 0.8333, 0.6667, 0.5514], ["N", 0.8333, 0.1667, 0.5514], ["Ga", 0.0, 0.5, 0.5079], ["Ga", 0.1667, 0.8333, 0.5079], ["Ga", 0.0, 0.0, 0.5079], ["Ga", 0.1667, 0.3333, 0.5079], ["Ga", 0.3333, 0.6667, 0.5079], ["Ga", 0.3333, 0.1667, 0.5079], ["Ga", 0.5, 0.5, 0.5079], ["Ga", 0.6667, 0.8333, 0.5079], ["Ga", 0.5, 0.0, 0.5079], ["Ga", 0.6667, 0.3333, 0.5079], ["Ga", 0.8333, 0.6667, 0.5079], ["Ga", 0.8333, 0.1667, 0.5079], ["N", 0.1667, 0.6667, 0.4937], ["N", 0.3333, 1.0, 0.4937], ["N", 0.1667, 0.1667, 0.4937], ["N", 0.3333, 0.5, 0.4937], ["N", 0.5, 0.8333, 0.4937], ["N", 0.5, 0.3333, 0.4937], ["N", 0.6667, 0.6667, 0.4937], ["N", 0.8333, 1.0, 0.4937], ["N", 0.6667, 0.1667, 0.4937], ["N", 0.8333, 0.5, 0.4937], ["N", 0.0, 0.8333, 0.4937], ["N", 1.0, 0.3333, 0.4937], ["Ga", 0.1667, 0.6667, 0.4502], ["Ga", 0.3333, 1.0, 0.4502], ["Ga", 0.1667, 0.1667, 0.4502], ["Ga", 0.3333, 0.5, 0.4502], ["Ga", 0.5, 0.8333, 0.4502], ["Ga", 0.5, 0.3333, 0.4502], ["Ga", 0.6667, 0.6667, 0.4502], ["Ga", 0.8333, 1.0, 0.4502], ["Ga", 0.6667, 0.1667, 0.4502], ["Ga", 0.8333, 0.5, 0.4502], ["Ga", 0.0, 0.8333, 0.4502], ["Ga", 1.0, 0.3333, 0.4502], ["N", 0.0, 0.5, 0.436], ["N", 0.1667, 0.8333, 0.436], ["N", 0.0, 0.0, 0.436], ["N", 0.1667, 0.3333, 0.436], ["N", 0.3333, 0.6667, 0.436], ["N", 0.3333, 0.1667, 0.436], ["N", 0.5, 0.5, 0.436], ["N", 0.6667, 0.8333, 0.436], ["N", 0.5, 0.0, 0.436], ["N", 0.6667, 0.3333, 0.436], ["N", 0.8333, 0.6667, 0.436], ["N", 0.8333, 0.1667, 0.436], ["Ga", 0.0, 0.5, 0.3925], ["Ga", 0.1667, 0.8333, 0.3925], ["Ga", 0.0, 0.0, 0.3925], ["Ga", 0.1667, 0.3333, 0.3925], ["Ga", 0.3333, 0.6667, 0.3925], ["Ga", 0.3333, 0.1667, 0.3925], ["Ga", 0.5, 0.5, 0.3925], ["Ga", 0.6667, 0.8333, 0.3925], ["Ga", 0.5, 0.0, 0.3925], ["Ga", 0.6667, 0.3333, 0.3925], ["Ga", 0.8333, 0.6667, 0.3925], ["Ga", 0.8333, 0.1667, 0.3925], ["N", 0.1667, 0.6667, 0.3783], ["N", 0.3333, 1.0, 0.3783], ["N", 0.1667, 0.1667, 0.3783], ["N", 0.3333, 0.5, 0.3783], ["N", 0.5, 0.8333, 0.3783], ["N", 0.5, 0.3333, 0.3783], ["N", 0.6667, 0.6667, 0.3783], ["N", 0.8333, 1.0, 0.3783], ["N", 0.6667, 0.1667, 0.3783], ["N", 0.8333, 0.5, 0.3783], ["N", 0.0, 0.8333, 0.3783], ["N", 1.0, 0.3333, 0.3783], ["H", 0.3333, 1.0, 0.3556], ["H", 0.1667, 0.1667, 0.3556], ["H", 0.3333, 0.5, 0.3556], ["H", 0.5, 0.8333, 0.3556], ["H", 0.6667, 0.6667, 0.3556], ["H", 0.6667, 0.1667, 0.3556], ["H", 0.8333, 0.5, 0.3556], ["H", 0.0, 0.8333, 0.3556], ["H", 1.0, 0.3333, 0.3556], ["Ga", 0.0062, 0.4989, 0.003], ["Ga", 0.1684, 0.8252, 0.001], ["Ga", 1.0, 0.0014, 0.9999], ["Ga", 0.171, 0.3338, 0.0029], ["Ga", 0.3385, 0.6628, 0.999], ["Ga", 0.318, 0.1487, 0.9965], ["Ga", 0.511, 0.4978, 0.9982], ["Ga", 0.6704, 0.8328, 0.0015], ["Ga", 0.5008, 0.9915, 0.9988], ["Ga", 0.6699, 0.3309, 0.9984], ["Ga", 0.8383, 0.6664, 0.0043], ["Ga", 0.8411, 0.1701, 0.0003], ["N", 0.1743, 0.6635, 0.0155], ["N", 0.3353, 0.995, 0.0135], ["N", 0.1659, 0.1637, 0.015], ["N", 0.3447, 0.4998, 0.0135], ["N", 0.5022, 0.8272, 0.0146], ["N", 0.495, 0.3215, 0.0108], ["N", 0.6717, 0.6661, 0.0154], ["N", 0.8336, 0.0005, 0.0149], ["N", 0.668, 0.1635, 0.0125], ["N", 0.8355, 0.4993, 0.015], ["N", 0.0032, 0.835, 0.0137], ["N", 0.0039, 0.3333, 0.0168], ["Ga", 0.1684, 0.6664, 0.0583], ["Ga", 0.3344, 0.0004, 0.057], ["Ga", 0.1672, 0.1662, 0.0578], ["Ga", 0.3356, 0.5009, 0.0573], ["Ga", 0.4998, 0.8326, 0.0577], ["Ga", 0.4985, 0.331, 0.0561], ["Ga", 0.6661, 0.6664, 0.0585], ["Ga", 0.8335, 0.0006, 0.0579], ["Ga", 0.6666, 0.1659, 0.0568], ["Ga", 0.8331, 0.499, 0.0585], ["Ga", 0.0012, 0.8348, 0.058], ["Ga", 0.0004, 0.3329, 0.0589], ["N", 0.0, 0.5, 0.0719], ["N", 0.1667, 0.8333, 0.0719], ["N", 0.0, 0.0, 0.0719], ["N", 0.1667, 0.3333, 0.0719], ["N", 0.3333, 0.6667, 0.0719], ["N", 0.3333, 0.1667, 0.0719], ["N", 0.5, 0.5, 0.0719], ["N", 0.6667, 0.8333, 0.0719], ["N", 0.5, 0.0, 0.0719], ["N", 0.6667, 0.3333, 0.0719], ["N", 0.8333, 0.6667, 0.0719], ["N", 0.8333, 0.1667, 0.0719], ["Ga", 0.0, 0.5, 0.1154], ["Ga", 0.1667, 0.8333, 0.1154], ["Ga", 0.0, 0.0, 0.1154], ["Ga", 0.1667, 0.3333, 0.1154], ["Ga", 0.3333, 0.6667, 0.1154], ["Ga", 0.3333, 0.1667, 0.1154], ["Ga", 0.5, 0.5, 0.1154], ["Ga", 0.6667, 0.8333, 0.1154], ["Ga", 0.5, 0.0, 0.1154], ["Ga", 0.6667, 0.3333, 0.1154], ["Ga", 0.8333, 0.6667, 0.1154], ["Ga", 0.8333, 0.1667, 0.1154], ["N", 0.1667, 0.6667, 0.1296], ["N", 0.3333, 1.0, 0.1296], ["N", 0.1667, 0.1667, 0.1296], ["N", 0.3333, 0.5, 0.1296], ["N", 0.5, 0.8333, 0.1296], ["N", 0.5, 0.3333, 0.1296], ["N", 0.6667, 0.6667, 0.1296], ["N", 0.8333, 1.0, 0.1296], ["N", 0.6667, 0.1667, 0.1296], ["N", 0.8333, 0.5, 0.1296], ["N", 0.0, 0.8333, 0.1296], ["N", 1.0, 0.3333, 0.1296], ["Ga", 0.1667, 0.6667, 0.1731], ["Ga", 0.3333, 1.0, 0.1731], ["Ga", 0.1667, 0.1667, 0.1731], ["Ga", 0.3333, 0.5, 0.1731], ["Ga", 0.5, 0.8333, 0.1731], ["Ga", 0.5, 0.3333, 0.1731], ["Ga", 0.6667, 0.6667, 0.1731], ["Ga", 0.8333, 1.0, 0.1731], ["Ga", 0.6667, 0.1667, 0.1731], ["Ga", 0.8333, 0.5, 0.1731], ["Ga", 0.0, 0.8333, 0.1731], ["Ga", 1.0, 0.3333, 0.1731], ["N", 0.0, 0.5, 0.1873], ["N", 0.1667, 0.8333, 0.1873], ["N", 0.0, 0.0, 0.1873], ["N", 0.1667, 0.3333, 0.1873], ["N", 0.3333, 0.6667, 0.1873], ["N", 0.3333, 0.1667, 0.1873], ["N", 0.5, 0.5, 0.1873], ["N", 0.6667, 0.8333, 0.1873], ["N", 0.5, 0.0, 0.1873], ["N", 0.6667, 0.3333, 0.1873], ["N", 0.8333, 0.6667, 0.1873], ["N", 0.8333, 0.1667, 0.1873], ["Ga", 0.0, 0.5, 0.2308], ["Ga", 0.1667, 0.8333, 0.2308], ["Ga", 0.0, 0.0, 0.2308], ["Ga", 0.1667, 0.3333, 0.2308], ["Ga", 0.3333, 0.6667, 0.2308], ["Ga", 0.3333, 0.1667, 0.2308], ["Ga", 0.5, 0.5, 0.2308], ["Ga", 0.6667, 0.8333, 0.2308], ["Ga", 0.5, 0.0, 0.2308], ["Ga", 0.6667, 0.3333, 0.2308], ["Ga", 0.8333, 0.6667, 0.2308], ["Ga", 0.8333, 0.1667, 0.2308], ["N", 0.1667, 0.6667, 0.245], ["N", 0.3333, 1.0, 0.245], ["N", 0.1667, 0.1667, 0.245], ["N", 0.3333, 0.5, 0.245], ["N", 0.5, 0.8333, 0.245], ["N", 0.5, 0.3333, 0.245], ["N", 0.6667, 0.6667, 0.245], ["N", 0.8333, 1.0, 0.245], ["N", 0.6667, 0.1667, 0.245], ["N", 0.8333, 0.5, 0.245], ["N", 0.0, 0.8333, 0.245], ["N", 1.0, 0.3333, 0.245], ["H", 0.3333, 1.0, 0.2677], ["H", 0.1667, 0.1667, 0.2677], ["H", 0.3333, 0.5, 0.2677], ["H", 0.5, 0.8333, 0.2677], ["H", 0.6667, 0.6667, 0.2677], ["H", 0.6667, 0.1667, 0.2677], ["H", 0.8333, 0.5, 0.2677], ["H", 0.0, 0.8333, 0.2677], ["H", 1.0, 0.3333, 0.2677], ["Be", 0.6566, 0.3275, 0.717], ["O", 0.4912, 0.9419, 0.9599], ["Be", 0.8709, 0.0928, 0.6809], ["Be", 0.2849, 0.5375, 0.6777], ["Be", 0.2903, 0.7877, 0.6789], ["Be", 0.2235, 0.9373, 0.8965], ["Mg", 0.8055, 0.5274, 0.8691], ["O", 0.6395, 0.524, 0.8513], ["Be", 0.4814, 0.0089, 0.928], ["O", 0.8173, 0.1851, 0.6631], ["O", 0.7282, 0.9813, 0.7057], ["Be", 0.6939, 0.3107, 0.9259], ["O", 0.0567, 0.8613, 0.8329], ["O", 0.733, 0.3754, 0.9596], ["Be", 0.1118, 0.1667, 0.806], ["Mg", 0.4594, 0.4746, 0.7193], ["O", 0.6354, 0.7731, 0.8715], ["Be", 0.7316, 0.6022, 0.8217], ["Be", 0.9234, 0.0637, 0.8893], ["Be", 0.5702, 0.2001, 0.8853], ["O", 0.6639, 0.3328, 0.6598], ["O", 0.4897, 0.277, 0.8748], ["O", 0.162, 0.115, 0.8393], ["Be", 0.2385, 0.4819, 0.9458], ["Be", 0.9695, 0.2984, 0.8043], ["O", 0.5706, 0.1639, 0.9187], ["O", 0.5285, 0.0371, 0.6606], ["Be", 0.9523, 0.9452, 0.7669], ["Be", 0.0123, 0.9864, 0.8326], ["Be", 0.5329, 0.4048, 0.8964], ["Be", 0.0009, 0.751, 0.7438], ["O", 0.2199, 0.1851, 0.7818], ["Be", 0.0897, 0.6407, 0.946], ["O", 0.1693, 0.3384, 0.9623], ["O", 0.3029, 0.67, 0.6622], ["Be", 0.7331, 0.8826, 0.6801], ["O", 0.7952, 0.97, 0.9111], ["Be", 0.8488, 0.2863, 0.8802], ["Mg", 0.9909, 0.3475, 0.6838], ["Mg", 0.2146, 0.222, 0.684], ["O", 0.3333, 0.5574, 0.7099], ["O", 0.9555, 0.4828, 0.6629], ["O", 0.6231, 0.0421, 0.7501], ["O", 0.909, 0.9607, 0.8607], ["Be", 0.4988, 0.4764, 0.7819], ["O", 0.5446, 0.7653, 0.7407], ["Be", 0.0921, 0.8713, 0.6903], ["O", 0.6827, 0.6553, 0.7116], ["O", 0.2752, 0.9434, 0.8655], ["O", 0.3212, 0.9415, 0.9207], ["O", 0.6286, 0.1695, 0.7038], ["O", 0.9677, 0.6012, 0.754], ["Be", 0.2592, 0.4943, 0.7448], ["O", 0.1132, 0.0163, 0.6927], ["Be", 0.813, 0.4768, 0.6715], ["O", 0.2276, 0.0667, 0.9605], ["Mg", 0.2396, 0.0069, 0.7702], ["Be", 0.6233, 0.3408, 0.7791], ["O", 0.799, 0.4807, 0.7063], ["O", 0.1974, 0.4528, 0.9127], ["Mg", 0.7811, 0.2397, 0.7684], ["Be", 0.5885, 0.6159, 0.8712], ["Be", 0.1202, 0.2963, 0.898], ["Be", 0.3291, 0.5033, 0.884], ["Be", 0.2219, 0.9975, 0.8389], ["O", 0.29, 0.2665, 0.7249], ["O", 0.784, 0.8297, 0.764], ["O", 0.3657, 0.2167, 0.6624], ["O", 0.4962, 0.9541, 0.8299], ["Be", 0.5337, 0.849, 0.8146], ["Be", 0.8911, 0.3523, 0.9499], ["O", 0.6936, 0.2034, 0.8686], ["O", 0.0034, 0.0788, 0.7444], ["O", 0.1861, 0.3875, 0.6644], ["Be", 0.645, 0.632, 0.6747], ["O", 0.3965, 0.8559, 0.7061], ["O", 0.8009, 0.7602, 0.8293], ["O", 0.3125, 0.6378, 0.8755], ["O", 0.4842, 0.3291, 0.7761], ["Be", 0.4472, 0.8033, 0.9418], ["Be", 0.5157, 0.371, 0.8472], ["O", 0.3948, 0.3364, 0.8268], ["O", 0.6968, 0.823, 0.9604], ["O", 0.0872, 0.9169, 0.9178], ["O", 0.4215, 0.725, 0.799], ["Be", 0.2922, 0.7412, 0.784], ["O", 0.8943, 0.7169, 0.8838], ["Be", 0.0255, 0.0537, 0.7119], ["Be", 0.7254, 0.1267, 0.7204], ["Be", 0.3637, 0.2332, 0.7994], ["Be", 0.1016, 0.0515, 0.9364], ["Be", 0.9976, 0.2213, 0.7336], ["O", 0.0138, 0.1839, 0.6973], ["O", 0.0919, 0.6206, 0.9119], ["Be", 0.4596, 0.0056, 0.7514], ["O", 0.14, 0.6938, 0.8001], ["O", 0.5086, 0.8665, 0.9098], ["O", 0.0161, 0.4978, 0.9624], ["Be", 0.0309, 0.7226, 0.8166], ["O", 0.1301, 0.3455, 0.749], ["O", 0.5267, 0.3383, 0.7092], ["O", 0.2831, 0.6502, 0.7536], ["Be", 0.6345, 0.9216, 0.7354], ["O", 0.4732, 0.5077, 0.8921], ["Be", 0.9403, 0.7713, 0.9149], ["Be", 0.8239, 0.0222, 0.8046], ["O", 0.9497, 0.4174, 0.7923], ["O", 0.4103, 0.515, 0.7613], ["Be", 0.4022, 0.2217, 0.728], ["Be", 0.4948, 0.0104, 0.6937], ["O", 0.2217, 0.3442, 0.8688], ["Be", 0.0252, 0.2016, 0.9492], ["O", 0.3927, 0.0883, 0.7397], ["Be", 0.6647, 0.1869, 0.6694], ["O", 0.8724, 0.5831, 0.8207], ["Be", 0.432, 0.6655, 0.7688], ["Be", 0.3863, 0.7169, 0.7239], ["O", 0.871, 0.2476, 0.7299], ["Be", 0.6802, 0.7411, 0.7393], ["Be", 0.7017, 0.6894, 0.9525], ["Be", 0.9203, 0.8076, 0.8561], ["Be", 0.1898, 0.2402, 0.752], ["Be", 0.201, 0.5873, 0.8985], ["Be", 0.0396, 0.572, 0.7799], ["O", 0.6264, 0.7599, 0.6626], ["O", 0.0864, 0.289, 0.8185], ["O", 0.7111, 0.3558, 0.7513], ["O", 0.6382, 0.5949, 0.7939], ["O", 0.9737, 0.758, 0.7102], ["O", 0.5948, 0.5352, 0.9607], ["Be", 0.2708, 0.2646, 0.8479], ["O", 0.6871, 0.3121, 0.8071], ["O", 0.8574, 0.3477, 0.9163], ["O", 0.9703, 0.0257, 0.9597], ["Be", 0.845, 0.4849, 0.7385], ["O", 0.0712, 0.1611, 0.9169], ["Mg", 0.3857, 0.8425, 0.8711], ["O", 0.1847, 0.8338, 0.6677], ["Be", 0.8185, 0.9534, 0.9437], ["O", 0.6752, 0.4407, 0.9112], ["O", 0.8212, 0.1588, 0.8034], ["O", 0.5156, 0.4865, 0.6649], ["O", 0.7931, 0.623, 0.6641], ["O", 0.3419, 0.646, 0.9566], ["Be", 0.9661, 0.4843, 0.9001], ["O", 0.6904, 0.8878, 0.8152], ["O", 0.9282, 0.4465, 0.8679], ["Mg", 0.6636, 0.1461, 0.829], ["Be", 0.7136, 0.5071, 0.9433], ["Be", 0.2093, 0.9262, 0.9437], ["O", 0.9631, 0.2266, 0.8766], ["O", 0.1428, 0.7828, 0.9616], ["Be", 0.8252, 0.6445, 0.7006], ["Be", 0.3974, 0.974, 0.808], ["O", 0.9632, 0.0218, 0.8016], ["O", 0.8888, 0.2118, 0.9605], ["O", 0.0462, 0.8737, 0.7645], ["Be", 0.8399, 0.4381, 0.8107], ["O", 0.3644, 0.9072, 0.7766], ["Be", 0.7497, 0.8501, 0.8468], ["Be", 0.7262, 0.7627, 0.7964], ["O", 0.3374, 0.0709, 0.8113], ["Be", 0.5116, 0.3376, 0.6735], ["Be", 0.6443, 0.8694, 0.8983], ["O", 0.8766, 0.9705, 0.664], ["Be", 0.0783, 0.2925, 0.8519], ["O", 0.8343, 0.6827, 0.9432]]}, "structure_after_r2scan": {"lattice_angstrom": [[9.567, 5.524, 0.0], [-9.567, 5.524, 0.0], [0.0, 0.0, 45.017]], "sites_fractional": [["Ga", 0.9953, 0.5007, 0.6232], ["Ga", 0.1655, 0.8344, 0.6262], ["Ga", 0.979, 0.9952, 0.6269], ["Ga", 0.1682, 0.3423, 0.6238], ["Ga", 0.3272, 0.6681, 0.6218], ["Ga", 0.3331, 0.1684, 0.624], ["Ga", 0.499, 0.4972, 0.6236], ["Ga", 0.6572, 0.8233, 0.6231], ["Ga", 0.4986, 0.0024, 0.6215], ["Ga", 0.6633, 0.3348, 0.6188], ["Ga", 0.8287, 0.6635, 0.6236], ["Ga", 0.8291, 0.1681, 0.6216], ["N", 0.1602, 0.6684, 0.6088], ["N", 0.3286, 0.9996, 0.6096], ["N", 0.1562, 0.1639, 0.6127], ["N", 0.3358, 0.504, 0.609], ["N", 0.4961, 0.833, 0.609], ["N", 0.4956, 0.3333, 0.6071], ["N", 0.6645, 0.663, 0.6082], ["N", 0.8208, 0.9966, 0.6083], ["N", 0.665, 0.1683, 0.607], ["N", 0.8318, 0.5025, 0.6075], ["N", 0.9968, 0.8363, 0.6126], ["N", 0.9994, 0.3348, 0.609], ["Ga", 0.1654, 0.6672, 0.5658], ["Ga", 0.3322, 0.9998, 0.5661], ["Ga", 0.1645, 0.1658, 0.5673], ["Ga", 0.3344, 0.5006, 0.5657], ["Ga", 0.5001, 0.8334, 0.5656], ["Ga", 0.4991, 0.3337, 0.5648], ["Ga", 0.6664, 0.6658, 0.5655], ["Ga", 0.8318, 0.9994, 0.5656], ["Ga", 0.6668, 0.1666, 0.5645], ["Ga", 0.8339, 0.5011, 0.5649], ["Ga", 1.0, 0.8341, 0.5672], ["Ga", 0.0003, 0.3339, 0.5657], ["N", 0.0, 0.5, 0.5514], ["N", 0.1667, 0.8333, 0.5514], ["N", 0.0, 0.0, 0.5514], ["N", 0.1667, 0.3333, 0.5514], ["N", 0.3333, 0.6667, 0.5514], ["N", 0.3333, 0.1667, 0.5514], ["N", 0.5, 0.5, 0.5514], ["N", 0.6667, 0.8333, 0.5514], ["N", 0.5, 0.0, 0.5514], ["N", 0.6667, 0.3333, 0.5514], ["N", 0.8333, 0.6667, 0.5514], ["N", 0.8333, 0.1667, 0.5514], ["Ga", 0.0, 0.5, 0.5079], ["Ga", 0.1667, 0.8333, 0.5079], ["Ga", 0.0, 0.0, 0.5079], ["Ga", 0.1667, 0.3333, 0.5079], ["Ga", 0.3333, 0.6667, 0.5079], ["Ga", 0.3333, 0.1667, 0.5079], ["Ga", 0.5, 0.5, 0.5079], ["Ga", 0.6667, 0.8333, 0.5079], ["Ga", 0.5, 0.0, 0.5079], ["Ga", 0.6667, 0.3333, 0.5079], ["Ga", 0.8333, 0.6667, 0.5079], ["Ga", 0.8333, 0.1667, 0.5079], ["N", 0.1667, 0.6667, 0.4937], ["N", 0.3333, 1.0, 0.4937], ["N", 0.1667, 0.1667, 0.4937], ["N", 0.3333, 0.5, 0.4937], ["N", 0.5, 0.8333, 0.4937], ["N", 0.5, 0.3333, 0.4937], ["N", 0.6667, 0.6667, 0.4937], ["N", 0.8333, 1.0, 0.4937], ["N", 0.6667, 0.1667, 0.4937], ["N", 0.8333, 0.5, 0.4937], ["N", 0.0, 0.8333, 0.4937], ["N", 1.0, 0.3333, 0.4937], ["Ga", 0.1667, 0.6667, 0.4502], ["Ga", 0.3333, 1.0, 0.4502], ["Ga", 0.1667, 0.1667, 0.4502], ["Ga", 0.3333, 0.5, 0.4502], ["Ga", 0.5, 0.8333, 0.4502], ["Ga", 0.5, 0.3333, 0.4502], ["Ga", 0.6667, 0.6667, 0.4502], ["Ga", 0.8333, 1.0, 0.4502], ["Ga", 0.6667, 0.1667, 0.4502], ["Ga", 0.8333, 0.5, 0.4502], ["Ga", 0.0, 0.8333, 0.4502], ["Ga", 1.0, 0.3333, 0.4502], ["N", 0.0, 0.5, 0.436], ["N", 0.1667, 0.8333, 0.436], ["N", 0.0, 0.0, 0.436], ["N", 0.1667, 0.3333, 0.436], ["N", 0.3333, 0.6667, 0.436], ["N", 0.3333, 0.1667, 0.436], ["N", 0.5, 0.5, 0.436], ["N", 0.6667, 0.8333, 0.436], ["N", 0.5, 0.0, 0.436], ["N", 0.6667, 0.3333, 0.436], ["N", 0.8333, 0.6667, 0.436], ["N", 0.8333, 0.1667, 0.436], ["Ga", 0.0, 0.5, 0.3925], ["Ga", 0.1667, 0.8333, 0.3925], ["Ga", 0.0, 0.0, 0.3925], ["Ga", 0.1667, 0.3333, 0.3925], ["Ga", 0.3333, 0.6667, 0.3925], ["Ga", 0.3333, 0.1667, 0.3925], ["Ga", 0.5, 0.5, 0.3925], ["Ga", 0.6667, 0.8333, 0.3925], ["Ga", 0.5, 0.0, 0.3925], ["Ga", 0.6667, 0.3333, 0.3925], ["Ga", 0.8333, 0.6667, 0.3925], ["Ga", 0.8333, 0.1667, 0.3925], ["N", 0.1667, 0.6667, 0.3783], ["N", 0.3333, 1.0, 0.3783], ["N", 0.1667, 0.1667, 0.3783], ["N", 0.3333, 0.5, 0.3783], ["N", 0.5, 0.8333, 0.3783], ["N", 0.5, 0.3333, 0.3783], ["N", 0.6667, 0.6667, 0.3783], ["N", 0.8333, 1.0, 0.3783], ["N", 0.6667, 0.1667, 0.3783], ["N", 0.8333, 0.5, 0.3783], ["N", 0.0, 0.8333, 0.3783], ["N", 1.0, 0.3333, 0.3783], ["H", 0.3333, 1.0, 0.3556], ["H", 0.1667, 0.1667, 0.3556], ["H", 0.3333, 0.5, 0.3556], ["H", 0.5, 0.8333, 0.3556], ["H", 0.6667, 0.6667, 0.3556], ["H", 0.6667, 0.1667, 0.3556], ["H", 0.8333, 0.5, 0.3556], ["H", 0.0, 0.8333, 0.3556], ["H", 1.0, 0.3333, 0.3556], ["Ga", 0.0058, 0.5003, 0.0033], ["Ga", 0.1692, 0.8271, 0.0015], ["Ga", 0.001, 0.002, 0.0003], ["Ga", 0.1726, 0.336, 0.0033], ["Ga", 0.3389, 0.6653, 0.9993], ["Ga", 0.3195, 0.1513, 0.9969], ["Ga", 0.5099, 0.4999, 0.9984], ["Ga", 0.6712, 0.8346, 0.0017], ["Ga", 0.5028, 0.9942, 0.9993], ["Ga", 0.6698, 0.3341, 0.9996], ["Ga", 0.8428, 0.67, 0.9984], ["Ga", 0.8429, 0.1718, 0.0004], ["N", 0.1747, 0.6648, 0.0157], ["N", 0.3366, 0.9967, 0.0137], ["N", 0.1664, 0.1651, 0.0151], ["N", 0.345, 0.5027, 0.0139], ["N", 0.5032, 0.8293, 0.0147], ["N", 0.4946, 0.3243, 0.0115], ["N", 0.6756, 0.6678, 0.0142], ["N", 0.835, 0.0023, 0.0149], ["N", 0.6704, 0.1663, 0.0127], ["N", 0.8376, 0.5041, 0.0145], ["N", 0.0034, 0.8355, 0.0134], ["N", 0.0049, 0.3349, 0.0168], ["Ga", 0.1684, 0.6666, 0.0583], ["Ga", 0.3343, 0.0005, 0.0571], ["Ga", 0.167, 0.1662, 0.0579], ["Ga", 0.3358, 0.5014, 0.0574], ["Ga", 0.4999, 0.8326, 0.0577], ["Ga", 0.4982, 0.3314, 0.0562], ["Ga", 0.668, 0.6665, 0.0575], ["Ga", 0.8336, 0.0007, 0.0579], ["Ga", 0.6671, 0.1664, 0.0569], ["Ga", 0.8336, 0.5013, 0.0578], ["Ga", 0.9996, 0.8332, 0.0574], ["Ga", 0.0002, 0.3331, 0.0589], ["N", 0.0, 0.5, 0.0719], ["N", 0.1667, 0.8333, 0.0719], ["N", 0.0, 0.0, 0.0719], ["N", 0.1667, 0.3333, 0.0719], ["N", 0.3333, 0.6667, 0.0719], ["N", 0.3333, 0.1667, 0.0719], ["N", 0.5, 0.5, 0.0719], ["N", 0.6667, 0.8333, 0.0719], ["N", 0.5, 0.0, 0.0719], ["N", 0.6667, 0.3333, 0.0719], ["N", 0.8333, 0.6667, 0.0719], ["N", 0.8333, 0.1667, 0.0719], ["Ga", 0.0, 0.5, 0.1154], ["Ga", 0.1667, 0.8333, 0.1154], ["Ga", 0.0, 0.0, 0.1154], ["Ga", 0.1667, 0.3333, 0.1154], ["Ga", 0.3333, 0.6667, 0.1154], ["Ga", 0.3333, 0.1667, 0.1154], ["Ga", 0.5, 0.5, 0.1154], ["Ga", 0.6667, 0.8333, 0.1154], ["Ga", 0.5, 0.0, 0.1154], ["Ga", 0.6667, 0.3333, 0.1154], ["Ga", 0.8333, 0.6667, 0.1154], ["Ga", 0.8333, 0.1667, 0.1154], ["N", 0.1667, 0.6667, 0.1296], ["N", 0.3333, 1.0, 0.1296], ["N", 0.1667, 0.1667, 0.1296], ["N", 0.3333, 0.5, 0.1296], ["N", 0.5, 0.8333, 0.1296], ["N", 0.5, 0.3333, 0.1296], ["N", 0.6667, 0.6667, 0.1296], ["N", 0.8333, 1.0, 0.1296], ["N", 0.6667, 0.1667, 0.1296], ["N", 0.8333, 0.5, 0.1296], ["N", 0.0, 0.8333, 0.1296], ["N", 1.0, 0.3333, 0.1296], ["Ga", 0.1667, 0.6667, 0.1731], ["Ga", 0.3333, 1.0, 0.1731], ["Ga", 0.1667, 0.1667, 0.1731], ["Ga", 0.3333, 0.5, 0.1731], ["Ga", 0.5, 0.8333, 0.1731], ["Ga", 0.5, 0.3333, 0.1731], ["Ga", 0.6667, 0.6667, 0.1731], ["Ga", 0.8333, 1.0, 0.1731], ["Ga", 0.6667, 0.1667, 0.1731], ["Ga", 0.8333, 0.5, 0.1731], ["Ga", 0.0, 0.8333, 0.1731], ["Ga", 1.0, 0.3333, 0.1731], ["N", 0.0, 0.5, 0.1873], ["N", 0.1667, 0.8333, 0.1873], ["N", 0.0, 0.0, 0.1873], ["N", 0.1667, 0.3333, 0.1873], ["N", 0.3333, 0.6667, 0.1873], ["N", 0.3333, 0.1667, 0.1873], ["N", 0.5, 0.5, 0.1873], ["N", 0.6667, 0.8333, 0.1873], ["N", 0.5, 0.0, 0.1873], ["N", 0.6667, 0.3333, 0.1873], ["N", 0.8333, 0.6667, 0.1873], ["N", 0.8333, 0.1667, 0.1873], ["Ga", 0.0, 0.5, 0.2308], ["Ga", 0.1667, 0.8333, 0.2308], ["Ga", 0.0, 0.0, 0.2308], ["Ga", 0.1667, 0.3333, 0.2308], ["Ga", 0.3333, 0.6667, 0.2308], ["Ga", 0.3333, 0.1667, 0.2308], ["Ga", 0.5, 0.5, 0.2308], ["Ga", 0.6667, 0.8333, 0.2308], ["Ga", 0.5, 0.0, 0.2308], ["Ga", 0.6667, 0.3333, 0.2308], ["Ga", 0.8333, 0.6667, 0.2308], ["Ga", 0.8333, 0.1667, 0.2308], ["N", 0.1667, 0.6667, 0.245], ["N", 0.3333, 1.0, 0.245], ["N", 0.1667, 0.1667, 0.245], ["N", 0.3333, 0.5, 0.245], ["N", 0.5, 0.8333, 0.245], ["N", 0.5, 0.3333, 0.245], ["N", 0.6667, 0.6667, 0.245], ["N", 0.8333, 1.0, 0.245], ["N", 0.6667, 0.1667, 0.245], ["N", 0.8333, 0.5, 0.245], ["N", 0.0, 0.8333, 0.245], ["N", 1.0, 0.3333, 0.245], ["H", 0.3333, 1.0, 0.2677], ["H", 0.1667, 0.1667, 0.2677], ["H", 0.3333, 0.5, 0.2677], ["H", 0.5, 0.8333, 0.2677], ["H", 0.6667, 0.6667, 0.2677], ["H", 0.6667, 0.1667, 0.2677], ["H", 0.8333, 0.5, 0.2677], ["H", 0.0, 0.8333, 0.2677], ["H", 1.0, 0.3333, 0.2677], ["Be", 0.6617, 0.3275, 0.7178], ["O", 0.4963, 0.9469, 0.9603], ["Be", 0.8764, 0.095, 0.6814], ["Be", 0.2899, 0.5376, 0.678], ["Be", 0.293, 0.7867, 0.6792], ["Be", 0.2296, 0.937, 0.8974], ["Mg", 0.805, 0.5316, 0.8713], ["O", 0.6438, 0.5278, 0.8516], ["Be", 0.4847, 0.0181, 0.9299], ["O", 0.8214, 0.1863, 0.6634], ["O", 0.7369, 0.9837, 0.7064], ["Be", 0.6973, 0.3178, 0.9281], ["O", 0.0623, 0.8629, 0.835], ["O", 0.7138, 0.3805, 0.9608], ["Be", 0.1195, 0.1695, 0.8068], ["Mg", 0.4645, 0.4736, 0.7201], ["O", 0.6389, 0.777, 0.8712], ["Be", 0.7389, 0.6062, 0.8222], ["Be", 0.9247, 0.0658, 0.889], ["Be", 0.5742, 0.2025, 0.8865], ["O", 0.6673, 0.3328, 0.6603], ["O", 0.4963, 0.2819, 0.8757], ["O", 0.1691, 0.1173, 0.8403], ["Be", 0.2457, 0.4852, 0.9462], ["Be", 0.9771, 0.3017, 0.8051], ["O", 0.5746, 0.171, 0.9201], ["O", 0.5328, 0.0379, 0.6609], ["Be", 0.9613, 0.9483, 0.7672], ["Be", 0.0195, 0.9888, 0.8336], ["Be", 0.5358, 0.4094, 0.897], ["Be", 0.0093, 0.753, 0.7442], ["O", 0.2276, 0.1876, 0.7825], ["Be", 0.0975, 0.6418, 0.9465], ["O", 0.1756, 0.3409, 0.9628], ["O", 0.3042, 0.6686, 0.6624], ["Be", 0.7398, 0.8849, 0.6806], ["O", 0.7991, 0.9742, 0.9113], ["Be", 0.8501, 0.2871, 0.8812], ["Mg", 0.9941, 0.35, 0.6849], ["Mg", 0.2195, 0.2243, 0.6841], ["O", 0.3397, 0.5583, 0.7101], ["O", 0.9579, 0.4825, 0.663], ["O", 0.6313, 0.0438, 0.7508], ["O", 0.914, 0.9648, 0.8612], ["Be", 0.5069, 0.4798, 0.7827], ["O", 0.5523, 0.7667, 0.7411], ["Be", 0.0971, 0.8728, 0.6904], ["O", 0.6894, 0.6559, 0.712], ["O", 0.2833, 0.9457, 0.8666], ["O", 0.3262, 0.9443, 0.9219], ["O", 0.6346, 0.1696, 0.7043], ["O", 0.9754, 0.6029, 0.7543], ["Be", 0.2657, 0.4961, 0.7454], ["O", 0.1173, 0.0176, 0.6923], ["Be", 0.8164, 0.477, 0.6719], ["O", 0.2336, 0.0703, 0.9606], ["Mg", 0.2476, 0.0082, 0.7713], ["Be", 0.6309, 0.3428, 0.7805], ["O", 0.8045, 0.4807, 0.7069], ["O", 0.1994, 0.4549, 0.9135], ["Mg", 0.79, 0.2437, 0.7693], ["Be", 0.5908, 0.6193, 0.8708], ["Be", 0.1268, 0.2989, 0.8989], ["Be", 0.333, 0.5064, 0.8837], ["Be", 0.2288, 1.0, 0.8402], ["O", 0.2952, 0.2655, 0.7251], ["O", 0.792, 0.8345, 0.7641], ["O", 0.3701, 0.2178, 0.6626], ["O", 0.5026, 0.9533, 0.8308], ["Be", 0.5408, 0.8494, 0.8153], ["Be", 0.9169, 0.3516, 0.9487], ["O", 0.6953, 0.1986, 0.8702], ["O", 0.0118, 0.0821, 0.7448], ["O", 0.1904, 0.3882, 0.6645], ["Be", 0.6502, 0.6326, 0.6752], ["O", 0.4004, 0.8543, 0.706], ["O", 0.8077, 0.7633, 0.8304], ["O", 0.3131, 0.6375, 0.8752], ["O", 0.4928, 0.3328, 0.7776], ["Be", 0.4519, 0.8074, 0.9421], ["Be", 0.5209, 0.3742, 0.8479], ["O", 0.3996, 0.3395, 0.8278], ["O", 0.6959, 0.8291, 0.9602], ["O", 0.0918, 0.9169, 0.9187], ["O", 0.4292, 0.7249, 0.7998], ["Be", 0.2997, 0.7424, 0.7849], ["O", 0.8926, 0.7208, 0.8866], ["Be", 0.0331, 0.057, 0.7123], ["Be", 0.7314, 0.1285, 0.7212], ["Be", 0.371, 0.2369, 0.8004], ["Be", 0.1078, 0.053, 0.937], ["Be", 0.0048, 0.2243, 0.734], ["O", 0.0196, 0.1861, 0.6977], ["O", 0.0957, 0.6229, 0.9123], ["Be", 0.4683, 0.0087, 0.7527], ["O", 0.1472, 0.6978, 0.8011], ["O", 0.5121, 0.8639, 0.9102], ["O", 0.0212, 0.4977, 0.9627], ["Be", 0.0377, 0.7253, 0.8181], ["O", 0.1374, 0.3476, 0.7494], ["O", 0.5319, 0.3376, 0.7094], ["O", 0.2916, 0.6527, 0.7542], ["Be", 0.6463, 0.9235, 0.7369], ["O", 0.4764, 0.512, 0.8918], ["Be", 0.9458, 0.7759, 0.9172], ["Be", 0.8332, 0.0261, 0.8051], ["O", 0.9567, 0.4212, 0.7937], ["O", 0.418, 0.5163, 0.7618], ["Be", 0.4061, 0.2191, 0.7277], ["Be", 0.4987, 0.0087, 0.6941], ["O", 0.2259, 0.3465, 0.8696], ["Be", 0.0354, 0.2013, 0.9498], ["O", 0.3998, 0.0888, 0.7403], ["Be", 0.6691, 0.1872, 0.6699], ["O", 0.8795, 0.5872, 0.8217], ["Be", 0.439, 0.6664, 0.7695], ["Be", 0.3933, 0.7183, 0.7243], ["O", 0.8777, 0.251, 0.7303], ["Be", 0.6871, 0.7412, 0.7398], ["Be", 0.6926, 0.6908, 0.954], ["Be", 0.9243, 0.8104, 0.8578], ["Be", 0.1965, 0.241, 0.7526], ["Be", 0.2045, 0.589, 0.8987], ["Be", 0.0448, 0.5757, 0.7812], ["O", 0.6336, 0.7619, 0.663], ["O", 0.0929, 0.2912, 0.8194], ["O", 0.7173, 0.3574, 0.7523], ["O", 0.6465, 0.6004, 0.7942], ["O", 0.9805, 0.7589, 0.7105], ["O", 0.5786, 0.5372, 0.9593], ["Be", 0.2763, 0.2674, 0.8489], ["O", 0.6945, 0.3144, 0.8086], ["O", 0.8599, 0.3519, 0.9179], ["O", 0.9743, 0.0248, 0.9598], ["Be", 0.8518, 0.4859, 0.7391], ["O", 0.0814, 0.1647, 0.9177], ["Mg", 0.3944, 0.8442, 0.8716], ["O", 0.1886, 0.8343, 0.6677], ["Be", 0.8212, 0.9587, 0.944], ["O", 0.6795, 0.4506, 0.9119], ["O", 0.8293, 0.1619, 0.8041], ["O", 0.521, 0.4875, 0.665], ["O", 0.7974, 0.623, 0.6644], ["O", 0.3427, 0.6497, 0.9568], ["Be", 0.9679, 0.4876, 0.9008], ["O", 0.6987, 0.8915, 0.8152], ["O", 0.9253, 0.4477, 0.869], ["Mg", 0.67, 0.1462, 0.8302], ["Be", 0.6971, 0.5022, 0.9452], ["Be", 0.2137, 0.9281, 0.9446], ["O", 0.9669, 0.23, 0.8776], ["O", 0.1456, 0.7832, 0.9619], ["Be", 0.8313, 0.6458, 0.7011], ["Be", 0.4035, 0.9747, 0.8094], ["O", 0.9717, 0.0242, 0.8022], ["O", 0.8971, 0.21, 0.9604], ["O", 0.0549, 0.8766, 0.7647], ["Be", 0.8475, 0.4407, 0.8128], ["O", 0.3739, 0.9098, 0.7778], ["Be", 0.7552, 0.8532, 0.8469], ["Be", 0.7341, 0.7672, 0.7967], ["O", 0.3439, 0.0721, 0.8126], ["Be", 0.5167, 0.3379, 0.6738], ["Be", 0.6478, 0.8709, 0.8985], ["O", 0.8819, 0.9741, 0.6641], ["Be", 0.0827, 0.295, 0.8527], ["O", 0.8325, 0.6833, 0.9503]]}, "definitions": "The barrier for holes is the channel's valence edge less the insulator's, and that for electrons is the insulator's conduction edge less the channel's. By our own rule, the glass's valence edge passes over one filled level for every 20 anions, which in oxides usually puts it 0.2 to 0.7 eV under the highest, and with nitrogen can put it further. Its conduction edge passes over up to as many empty levels that are spread over fewer than ten atoms.", "run_times": ["r²SCAN and HSE06 on the channel's crystal (4 atoms): 11 s on 16 vCPUs (Intel Xeon).", "melt, quench and vibrations of the glass with PET-MAD, 6 runs (150 atoms): 2,165 to 2,335 s each on 4 vCPUs (Intel Xeon).", "r²SCAN relaxation of the glass in the DFT code, 6 runs (150 atoms): 106 to 310 s each on 16 vCPUs (AMD EPYC, Intel Xeon).", "levels of the glass in the DFT code, once with HSE06 and twice with dielectric-dependent PBE0, 6 runs (150 atoms): 158 to 509 s each on 16 vCPUs (AMD EPYC, Intel Xeon).", "melt and quench of the insulator on the channel with PET-MAD, 10 runs (335 atoms): 821 to 2,396 s each on 16 vCPUs (AMD EPYC, Intel Xeon).", "r²SCAN relaxation of the stack in the DFT code, 10 runs (425 atoms): 303 to 823 s each on 16 vCPUs (AMD EPYC, Intel Xeon)."]}